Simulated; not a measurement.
{"formula": "V", "space_group": "Im-3m", "property": "the thermal expansion, the Grüneisen parameter, and the volume and bulk modulus when warm", "method": {"name": "quasi-harmonic phonons, starting from the crystal as relaxed in r²SCAN", "program": "The DFT code; the learned potential PET-OMAD; the learned potential PET-MAD; the learned potential PET-OMat", "settings": {"functional": "PBEsol", "axes": false}, "run_in": "PBEsol", "by_quantity": ["bulk modulus: PBEsol, Reuss's bound at 300 K, on the crystal relaxed again in that", "Grüneisen parameter, linear thermal expansion: PBEsol, quasi-harmonic to first order, at 300 K, on the crystal relaxed again in that", "heat capacity: PBEsol, quasi-harmonic to first order, at constant pressure, with the electrons' part, if any, at 300 K, on the crystal relaxed again in that", "mean linear thermal expansion: PBEsol, quasi-harmonic to first order, on the crystal relaxed again in that"], "in_general": "Phonons at a few wavevectors are calculated with the crystal pulled and pushed, after relaxing it in the chosen functional. Grüneisen's relation gives the expansion, at the volume of 0 K. Further anharmonicity and magnetic disorder are left out. For 50 simple crystals at 300 K, PBEsol and r²SCAN were typically 5–10% off measurement, and one time in ten a quarter off (Adachi, 2009; Corruccini and Gniewek, 1961; others). The DFT code gives the forces and stresses. Our own scripts take the compliance and the phonons by finite differences, and sum over the modes. Learned potentials, on structures that they relaxed, usually guide the choice of wavevectors and swelling.", "caveats": ["Learned potentials only chose its wavevectors and screened its stability.", "This first-order formula was chosen here over the full quasi-harmonic one because it matched measured expansions better, and this crystal may have been among those compared."]}, "caution": "Some of these results are doubtful; see the notes after them.", "values": {"mean_linear_thermal_expansion_at_300_K_by_PBEsol_in_10⁻⁶/K": 8.2, "mean_linear_thermal_expansion_from_300_to_1000_K_by_PBEsol_in_10⁻⁶/K": 9.0, "mean_Grüneisen_parameter_at_300_K_by_PBEsol": 1.53, "thermal_pressure_coefficient_at_300_K_by_PBEsol_in_MPa/K": 4.76, "Reuss_bulk_modulus_at_300_K_by_PBEsol_in_GPa": "190.8 (and 195.9 at 0 K without vibrations)", "heat_capacity_at_constant_pressure_at_300_K_by_PBEsol_in_J/(K·mol_of_atoms)": 24.7, "volume_at_300_K_with_vibrations_by_PBEsol_in_Å³_per_atom": "13.06 (and 12.95 without them)", "mean_linear_thermal_expansion_at_300_K_in_the_full_quasi-harmonic_approximation_by_PBEsol_in_10⁻⁶/K": 8.5, "share_of_the_positive_part_of_the_expansion_at_300_K_that_modes_with_a_negative_Grüneisen_parameter_cancel_by_PBEsol_in_%": 0}, "structure": {"cell": {"a": 2.982}, "sites": [["V", "2a", 0, 0, 0]], "relaxed_in": "r²SCAN", "starting_structure": "a measured one from the Crystallography Open Database"}, "notes_on_the_results": {"notes": ["Thermal expansion, quasi-harmonic to first order, in the DFT code with PBEsol, after relaxing the crystal again in that method, to 12.95 Å³ per atom. The calculation is without spin, as the crystal had no moments in r²SCAN. The phonons are frozen waves at 12 special wavevectors, in supercells of up to 6 atoms, with the crystal pulled and pushed by up to 0.8%. The wavevectors were chosen by the learned potentials PET-OMAD and PET-MAD, which give 8.6 and 7.8 × 10⁻⁶/K for the mean coefficient, on structures that the potentials relaxed and DFT didn't. In our tests such a set typically missed a denser one's mean coefficient by 1%, and one time in ten by 4%.", "At 300 K the mean linear coefficient is 8.2 × 10⁻⁶/K. The mean coefficient is 4.6 at 100 K, 7.4 at 200 K, 8.6 at 400 K, 8.8 at 500 K, 9.1 at 700 K, 9.4 at 1000 K and 9.7 at 1300 K, and averages 9.0 from 300 to 1000 K. The modes and the stiffness are kept as at 0 K, so a real crystal's coefficient usually rises further when hot.", "At 300 K the coefficient is the mean Grüneisen parameter, 1.53, times the heat capacity, 3.11 J/(K cm³), over three times the bulk modulus, 193.6 GPa by Reuss's bound, all at the volume that zero-point motion gives at 0 K. The first two multiply to the thermal pressure coefficient, by which the pressure rises at fixed volume: 4.76 MPa/K. The full quasi-harmonic approximation, which lets the crystal soften as it swells and here, as a simplification, takes each frequency as a straight line in the strain, gives 8.5 × 10⁻⁶/K, which is no surer.", "The lowest third of the modes, at 131 cm⁻¹ on average, have a Grüneisen parameter of 1.25, and add 2.2 × 10⁻⁶/K to the mean coefficient. For the middle third (193 cm⁻¹) those are 1.44 and 2.4, and for the highest (240 cm⁻¹) 2.00 and 3.3. In our test, a finer set of wavevectors typically moved such a parameter by under 0.1, but by up to 0.4, and a frequency by up to 6%. The electrons add 0.3 × 10⁻⁶/K to the mean coefficient. No mode at these wavevectors has a negative Grüneisen parameter.", "Zero-point motion changes the static crystal's volume by +0.37%, and warming to 300 K by a further +0.48%, which makes 13.06 Å³ per atom. That takes the bulk modulus from the static crystal's 195.9 GPa to 190.8. The heat capacity at 300 K is 24.4 J/(K·mol of atoms) at constant volume, and 24.7 at constant pressure. Of each, 1.2 is the electrons'.", "The calculated modes' frequencies follow, in cm⁻¹ at the volume of 0 K, with each one's Grüneisen parameter under an even pressure in brackets. At q = (1/6, 1/6, 0), which stands for 5.6% of the zone: 57 (0.48), 84 (1.31), 140 (1.83). At N, which stands for 2.8% of the zone: 182 (1.34), 215 (3.21), 232 (0.76). At q = (1/3, 1/6, 1/6), which stands for 11.1% of the zone: 88 (1.22), 135 (1.12), 211 (1.94). At q = (1/2, 1/3, 1/6), which stands for 22.2% of the zone: 175 (1.75), 180 (1.13), 239 (2.30). At q = (1/3, 0, 0), which stands for 5.6% of the zone: 2 × 69 (0.02), 209 (1.73). At q = (1/2, 1/6, 0), which stands for 11.1% of the zone: 161 (1.37), 175 (0.95), 241 (1.99). At q = (2/3, 1/3, 0), which stands for 11.1% of the zone: 180 (1.24), 225 (2.77), 239 (1.08). At q = (2/3, 1/6, 1/6), which stands for 11.1% of the zone: 192 (0.98), 215 (1.61), 238 (2.13). At q = (1/3, 1/3, 1/3), which stands for 7.4% of the zone: 2 × 158 (1.60), 243 (2.20). At q = (1/2, 1/2, 1/3), which stands for 5.6% of the zone: 190 (1.83), 198 (1.69), 209 (2.69). At q = (5/6, 1/6, 0), which stands for 5.6% of the zone: 232 (1.26), 258 (2.03), 264 (1.48). At H, which stands for 0.9% of the zone: 3 × 274 (1.67). Here q is in the reciprocal axes of the conventional cell.", "In DFT the crystal is stable at the wavevectors that were calculated, near the volume that zero-point motion gives it, and hasn't been tested elsewhere. The electrons are smeared by 0.25 eV, which can hide an instability that comes from states near the Fermi level. The crystal is stable throughout the zone in the learned potentials PET-OMAD, PET-MAD and PET-OMat, on structures that the potentials relaxed and DFT didn't. Left out are defects, melting and other changes of phase, and any anharmonicity beyond the modes' shift with strain. In our test the first-order coefficient in plain PBEsol was 12% too low for Ti, and 14% for Cu."], "on_the_method": {"caveats": ["The crystal is stable throughout the zone in the learned potentials PET-OMAD, PET-MAD and PET-OMat, on structures that the potentials relaxed and DFT didn't. Left out are defects, melting and other changes of phase, and any anharmonicity beyond the modes' shift with strain. In our test the first-order coefficient in plain PBEsol was 12% too low for Ti, and 14% for Cu.", "The wavevectors were chosen by the learned potentials PET-OMAD and PET-MAD, which give 8.6 and 7.8 × 10⁻⁶/K for the mean coefficient, on structures that the potentials relaxed and DFT didn't. In our tests such a set typically missed a denser one's mean coefficient by 1%, and one time in ten by 4%.", "For the middle third (193 cm⁻¹) those are 1.44 and 2.4, and for the highest (240 cm⁻¹) 2.00 and 3.3. In our test, a finer set of wavevectors typically moved such a parameter by under 0.1, but by up to 0.4, and a frequency by up to 6%."]}}, "run_times": {"this_calculation": ["PBEsol single point, 33 runs: from 1 s (1 atom, 9×9×9 k-mesh) to 20 s (6 atoms, 392 k-points) on 4 vCPUs, summing to 3.8 min.", "PBEsol relaxation, 2 runs (1 atom): 2 s (19×19×19 k-mesh, 4 steps) and 5 s (26×26×26 k-mesh, 3 steps) on 4 vCPUs (AMD EPYC).", "The learned potential PET-OMAD, relaxation, and quasi-harmonic phonons in supercells (1-atom unit cell): 27 s on 4 vCPUs (AMD EPYC).", "The learned potential PET-MAD, relaxation, and quasi-harmonic phonons in supercells (1-atom unit cell): 38 s on 4 vCPUs (AMD EPYC).", "The learned potential PET-OMat, relaxation, and quasi-harmonic phonons in supercells (1-atom unit cell): 29 s on 4 vCPUs (AMD EPYC).", "Together these used 22 vCPU-minutes."]}}